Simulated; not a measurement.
{"formula": "SrCuF4", "space_group": "I4/mcm", "property": "surface energy and band edges", "of": {"face": "(1 1 2)", "termination": "F, with 2 F at 0.52 Å, F at 1.03 Å and Sr2Cu2 at 1.32 Å beneath it as cut"}, "method": {"name": "r²SCAN on a slab, with HSE06 for the band edges that are marked so", "program": "dft", "known_error": "Magnets with a gap are untested, and on ten faces of other crystals ionisation energies were on average 0.8 eV too low in r²SCAN and 0.4 eV off in HSE06, and up to 1.7 and 1.1 too low."}, "notes": ["The slab was started in the crystal's magnetic order, and no other was tried at the face.", "The band edges are the crystal's own, and leave out the face's states in the gap.", "The moments are sizes, for each element's outermost atoms, however deep those lie. Each is within a sphere whose radius is about 0.4 of its atom's shortest bond, so a change in that bond at the face changes the value by that alone.", "The cut breaks 7.5 Sr–F (2.49 Å) and 3.8 Cu–F (1.89 Å) bonds per nm², for the two new faces together.", "The slab's atoms weren't shaken in DFT, so any distortion that orders the orbitals at the face may have been missed. In our tests with a U on six faces whose ions have a choice of orbitals, shaking lowered two surface energies, by 12 and 23%.", "The slab is bare and stoichiometric. A learned potential (PET-OMat) chose its cut and starting positions, from which r²SCAN relaxed it, with its middle held. A reconstruction may have been missed.", "The remaining notes are on the crystal's structure and ground state.", "r²SCAN can choose the wrong magnetic order, or give one to a crystal that really has none."], "caution": "The crystal's structure or ground state is in some doubt; see the notes after the results.", "values": {"surface_energy_J_per_m2": 0.65, "ionisation_energy_eV": 7.25, "electron_affinity_eV": 4.74, "ionisation_energy_hse06_eV": 8.84, "electron_affinity_hse06_eV": 3.28, "gap_at_face_eV": 0.79, "filled_surface_states_above_valence_top_eV": 0.46, "empty_surface_states_below_conduction_bottom_eV": 1.26, "tensile_surface_stress_averaged_over_directions_N_per_m": 1.2, "outer_atoms_move_out_from_slab_middle_A": {"F": -0.11}, "moment_within_spheres_of_topmost_atoms_μB": {"Cu": 0.74}, "their_moment_within_spheres_in_the_crystal_μB": {"Cu": 0.76}}, "structure": {"cell": {"a": 5.66, "c": 10.591}, "sites": [["Sr", "4a", 0, 0, 0.25], ["Cu", "4d", 0, 0.5, 0], ["F", "16l", 0.1697, 0.6697, 0.1241]], "relaxed_in": "r²SCAN", "starting_structure": "a measured one from the Crystallography Open Database", "slab": {"atoms": 144, "thickness_A": 19.2, "surface_cell": {"a": 8.0, "b": 13.28, "gamma": 90.0}}}, "ground_state": {"method": "r²SCAN", "program": "dft", "energy_above_hull_meV_per_atom": 0, "magnetic_order": "antiferromagnetic"}, "notes_on_the_results": {"notes": ["The remaining notes are on the crystal's structure and ground state.", "Learned potentials relaxed some other structures of this formula and put them higher, and DFT didn't calculate them, so one may still be lower.", "Without a U, the gap in r²SCAN of a compound with moments on an open d shell can be several times too narrow."]}, "run_times": {"this_property": ["The learned potential PET-OMat, first guess at the structure, which DFT may not use (24 atoms): 10 s on 4 vCPUs (Intel Xeon).", "The learned potential PET-OMat, screening and relaxations of candidate slabs, 4 runs: from 2.5 min (at most 96 atoms, 1 face) to 7.8 min (at most 200 atoms, 4 faces) on 16 vCPUs, summing to 19 min.", "r²SCAN relaxation in a fixed cell, 6 runs (spin-polarised, cell with vacuum): from 17 s (24 atoms, 9 k-points, 4 steps) to 3.9 min (144 atoms, 6 k-points, 6 steps) on 16 vCPUs (AMD EPYC), summing to 11 min.", "r²SCAN single point, 4 runs (24 atoms, spin-polarised): from 19 s (48 k-points) to 41 s (16 k-points, cell with vacuum) on 4 vCPUs (AMD EPYC), summing to 1.9 min.", "r²SCAN single point, 9 runs (spin-polarised): from 18 s (24 atoms, 132 k-points) to 4.2 min (144 atoms, 12 k-points, cell with vacuum) on 16 vCPUs (AMD EPYC), summing to 14 min.", "r²SCAN single point with band energies, 3 runs (spin-polarised, cell with vacuum): from 46 s (48 atoms, 16 k-points, bands at 17 k-points) to 9.1 min (120 atoms, 8 k-points, bands at 22 k-points) on 16 vCPUs (AMD EPYC), summing to 17 min.", "r²SCAN single point with band energies (24 atoms, 18 k-points, bands at 1 k-point, spin-polarised): 13 s on 4 vCPUs (AMD EPYC).", "HSE06 single point with band energies (24 atoms, 18 k-points, bands at 2 k-points, spin-polarised): 25 s on 16 vCPUs (AMD EPYC).", "HSE06 single point, 3 runs (spin-polarised, cell with vacuum): from 65 s (24 atoms, 9 k-points) to 11 min (96 atoms, 4 k-points) on 16 vCPUs (AMD EPYC), summing to 16 min.", "Together these used 21 vCPU-hours.", "These runs were for 3 cuts of its faces together."]}}